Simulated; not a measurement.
{"formula": "CrPO4", "space_group": "Cmcm", "property": "surface energy and band edges", "of": {"face": "(0 1 0)", "termination": "half a plane of Cr, with 2 O at 0.24 Å beneath it as cut"}, "method": {"name": "r²SCAN+U (U = 1 eV on Cr) on a slab", "program": "dft", "known_error": "Magnets with a gap are untested, and on ten faces of other crystals ionisation energies were on average 0.8 eV too low in r²SCAN and 0.4 eV off in HSE06, and up to 1.7 and 1.1 too low. No slab in those tests had a U."}, "notes": ["The slab was started in the crystal's magnetic order, and no other was tried at the face.", "The band edges are the crystal's own, and leave out the face's states in the gap.", "The moments are sizes, for each element's outermost atoms, however deep those lie. Each is within a sphere whose radius is about 0.4 of its atom's shortest bond, so a change in that bond at the face changes the value by that alone.", "The cut leaves half of one plane on each side, and a face that ends in a whole plane can have very different values.", "The cut breaks 18.9 Cr–O (1.93 to 2.04 Å) bonds per nm², for the two new faces together.", "With a U, the d or f electrons at a face may have several states, and no other was sought.", "The slab is bare and stoichiometric. A learned potential (PET-OMat) chose its cut and starting positions, from which r²SCAN+U relaxed it, with its middle held. A reconstruction may have been missed.", "The remaining notes are on the crystal's structure and ground state.", "In our tests on oxides, the gap in r²SCAN with a U missed measured ones by 0.5 eV on average, and was about as often too wide as too narrow.", "r²SCAN+U can choose the wrong magnetic order, or give one to a crystal that really has none."], "caution": "Some of these results are doubtful; see the notes after them.", "structure": {"cell": {"a": 5.184, "b": 7.79, "c": 6.134}, "sites": [["Cr", "4a", 0, 0, 0], ["P", "4c", 0, 0.3496, 0.25], ["O", "8f", 0, 0.2459, 0.0429], ["O", "8g", 0.2454, 0.4697, 0.25]], "relaxed_in": "r²SCAN+U (U = 1 eV on Cr)", "starting_structure": "a calculated one from the Materials Project", "slab": {"atoms": 120, "thickness_A": 19.5, "surface_cell": {"a": 6.13, "b": 10.37, "gamma": 90.0}}}, "values": {"surface_energy_J_per_m2": 1.13, "ionisation_energy_eV": 8.56, "electron_affinity_eV": 6.08, "gap_at_face_eV": 1.88, "filled_surface_states_above_valence_top_eV": 0.6, "tensile_surface_stress_averaged_over_directions_N_per_m": -1.0, "outer_atoms_move_out_from_slab_middle_A": {"Cr": -1.37}, "moment_within_spheres_of_topmost_atoms_μB": {"Cr": 2.34}, "their_moment_within_spheres_in_the_crystal_μB": {"Cr": 2.41}}, "ground_state": {"method": "r²SCAN+U", "program": "dft", "energy_above_hull_meV_per_atom": 0, "magnetic_order": "antiferromagnetic"}, "notes_on_the_results": {"notes": ["Relaxing doubles the face's cell.", "It moves Cr atoms by up to 2.4 Å, so the values are of a face that has rearranged, and may no longer end as it was cut.", "A calculation of the band edges in HSE06 failed.", "The surface stress isn't converged with thickness: a thinner slab gives -0.7 N/m."]}, "run_times": {"this_property": ["The learned potential PET-OMat, first guess at the structure, which DFT may not use (12 atoms): 9 s on 4 vCPUs (AMD EPYC).", "The learned potential PET-OMat, screening and relaxations of candidate slabs, 3 runs (at most 96 atoms): from 1.8 min (1 face) to 11 min (13 faces) on 16 vCPUs, summing to 15 min.", "r²SCAN+U relaxation in a fixed cell (60 atoms, 8 k-points, spin-polarised, cell with vacuum, 6 steps): 5 s on one H100 GPU.", "r²SCAN+U relaxation in a fixed cell, 5 runs (spin-polarised, cell with vacuum): from 37 s (48 atoms, 8 k-points, 5 steps) to 3.7 min (120 atoms, 6 k-points, 7 steps) on 16 vCPUs (AMD EPYC), summing to 9.0 min.", "r²SCAN+U single point, 11 runs (spin-polarised): from 10 s (24 atoms, 60 k-points) to 2.3 min (120 atoms, 8 k-points, cell with vacuum) on 16 vCPUs, summing to 8.2 min.", "r²SCAN+U single point (12 atoms, 100 k-points, spin-polarised): 14 s on 4 vCPUs (Intel Xeon 6975P-C).", "r²SCAN+U single point with band energies, 3 runs (spin-polarised, cell with vacuum): from 1.8 min (72 atoms, 15 k-points, bands at 29 k-points) to 3.1 min (120 atoms, 8 k-points, bands at 17 k-points) on 16 vCPUs (AMD EPYC), summing to 7.5 min.", "r²SCAN+U single point with band energies (12 atoms, 64 k-points, bands at 1 k-point, spin-polarised): 14 s on 4 vCPUs (AMD EPYC).", "HSE06 single point with band energies (12 atoms, 64 k-points, bands at 2 k-points, spin-polarised): 24 s on 16 vCPUs (AMD EPYC).", "HSE06 single point, 2 runs (6 k-points, spin-polarised, cell with vacuum): 20 min (48 atoms) and 66 min (60 atoms) on 16 vCPUs (AMD EPYC).", "HSE06 single point, unfinished (72 atoms, 4 k-points, spin-polarised, cell with vacuum): 5.0 h on 16 vCPUs (AMD EPYC).", "Together these used 114 vCPU-hours and 5 s of an H100.", "These runs were for 3 cuts of its faces together."]}}